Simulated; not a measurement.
{"formula": "Na5PuO6", "space_group": "C2/m", "property": "relaxed structure and formation energy", "method": {"name": "r²SCAN", "program": "dft", "known_error": "On compounds of Pa to Cm in our tests, with or without rVV10, it missed over 50 measured formation enthalpies by 0.07 to 0.08 eV per atom and 147 volumes by 2.2% on average."}, "notes": ["A learned potential took the relaxation's first steps, and DFT finished it. No distortion of lower symmetry was looked for, except any that an order of spins or orbitals brings, so the crystal may be unstable against one.", "The values with spin–orbit coupling rest on a further run, with no atom moved and the spins started along c. All the others leave it out. With Pa to Cm we haven't tested the coupling's effect on the formation energy against measurement, and it can differ much between functionals and between programs.", "The hull is built from a list of measured and predicted phases of these elements, in the same method. Most of those were relaxed by a learned potential and then loosely by DFT, which in a few left the potential's cell as it was.", "In our tests the cohesive energies of Th to Cm missed by up to 1 eV per atom.", "The density takes Pu's mass number as 244.", "A label such as Na1 counts that element's sites, in the structure's order.", "The formation energy is relative to bcc Na, distorted δ-Pu (not its usual form, antiferromagnetic in r²SCAN, unlike the real metal) and O₂ molecules.", "Our list of phases has no other structure of this formula, so none was compared.", "A partly filled 5f shell has several states in r²SCAN, and a calculation can end in one that is up to 0.1 eV per atom above the lowest, with another gap and another ranking of the magnetic orders.", "The moments on plutonium are the spins alone, without the orbital moment, which opposes the spin and is usually as large or larger. The real moments on plutonium, and their order, may be quite different, or they may vanish.", "Plutonium has no stable isotope, so this crystal is radioactive.", "With spin–orbit coupling a gap in r²SCAN is usually too narrow, so it needn't be nearer the real one than the gap without.", "r²SCAN can choose the wrong magnetic order, or give one to a crystal that really has none."], "caution": "Some of these results are doubtful; see the notes after them.", "values": {"formation_energy_eV_per_atom": -2.166, "energy_above_hull_meV_per_atom": 0, "cohesive_energy_eV_per_atom": 4.3, "band_gap_eV": 2.16, "gap_is_direct": false, "least_direct_gap_eV": 2.29, "density_g_per_cm3": 4.95, "volume_Å3_per_atom": 12.73, "magnetic_order": "ferromagnetic", "kind_of_order_is_decided_in_this_method": false, "net_moment_μB_per_formula_unit": 1.0, "formation_energy_with_spin_orbit_eV_per_atom": -2.22, "band_gap_with_spin_orbit_eV": 1.76, "dimensions_of_bonding": 3, "is_polar": false, "nearest_neighbours_Å": {"Pu–O": 1.98, "Na–O": 2.32}, "neighbours": {"Na1": "6 O (4 at 2.32 and 2 at 2.73 Å) [NaO₆ octahedron, uneven bonds, angles 76 to 104°]", "Na2": "6 O (2 at 2.35, 2 at 2.41 and 2 at 2.56 Å) [NaO₆ octahedron, angles 73 to 97°]", "Na3": "6 O (4 at 2.36 and 2 at 2.40 Å) [NaO₆ octahedron, angles 73 to 99°]", "Pu": "6 O (2 at 1.98 and 4 at 2.03 Å) [PuO₆ octahedron]", "O1": "1 Pu at 1.98 Å and 5 Na (2 at 2.36, 2 at 2.41 and 1 at 2.73 Å)", "O2": "1 Pu at 2.03 Å and 5 Na at 2.32 to 2.56 Å"}, "shortest_distances_of_other_pairs_Å": {"Na–Na": 3.22, "Na–Pu": 3.27}, "lowest_mixture_of_other_formulas": [{"formula": "Na4PuO5", "space_group": "I4/m", "share_of_atoms": 0.833, "formation_energy_eV_per_atom": -2.265, "structure_is_by_analogy": true}, {"formula": "Na2O2", "space_group": "P-62m", "share_of_atoms": 0.167, "formation_energy_eV_per_atom": -1.196, "structure_is_from": "the Materials Project"}], "energy_above_that_mixture_meV_per_atom": -79}, "structure": {"cell": {"a": 5.769, "b": 9.918, "c": 5.698, "beta": 110.42}, "sites": [["Na", "2a", 0, 0, 0], ["Na", "4g", 0, 0.3249, 0], ["Na", "4h", 0, 0.1669, 0.5], ["Pu", "2d", 0, 0.5, 0.5], ["O", "4i", 0.2898, 0, 0.7108], ["O", "8j", 0.218, 0.3556, 0.7234]], "relaxed_in": "r²SCAN", "before_relaxation": {"source": "a calculated one from the Open Quantum Materials Database", "space_group": "C2/m", "cell": {"a": 5.766, "b": 9.907, "c": 5.681, "beta": 110.51}, "sites": [["Na", "2a", 0, 0, 0], ["Na", "4g", 0, 0.3219, 0], ["Na", "4h", 0, 0.1669, 0.5], ["Pu", "2d", 0, 0.5, 0.5], ["O", "4i", 0.2889, 0, 0.7129], ["O", "8j", 0.2212, 0.3538, 0.7266]]}}, "notes_on_the_results": {"notes": ["Another state ties with parallel spins, which are shown by convention.", "The lowest orders that were compared lie within 1 meV per magnetic atom of each other, so in this method the crystal would order only below about 10 K, if at all, unless other pairs of spins couple more strongly.", "Through their 6 O, Na1 and Na2 each share edges with 10 Na and 2 Pu, and corners with 4 Na (Na–O–Na 162 to 166°) and 2 Pu. Through its 6 O, Na3 shares edges with 9 Na and 3 Pu, and corners with 6 Na (Na–O–Na 162 to 166°). Through its 6 O, Pu shares edges with 12 Na, and corners with 6 Na.", "The relaxed crystal is itself among the listed phases, one built by analogy with a form of Na₅NpO₆.", "The magnetic order is undecided, since the lowest states are too close to rank with confidence.", "The gap depends on the order: in r²SCAN and on the same k-points, another state, with opposed spins and no net moment, has a gap that is 0.07 eV wider.", "The band gap runs from the top of the valence bands at a point near k = (0.36, 0, −0.48) in the minority spin to the bottom of the conduction bands at the zone-boundary point k = (0, 0, 0.5) in the other. The least direct gap within one spin lies at the zone-boundary point k = (0, 0, 0.5). r²SCAN puts the filled 5f levels of plutonium too high and the empty ones too low, so the real gap may be much wider than r²SCAN's, as it was by 1.5 to 2 eV in our tests of three dioxides. Here k is in the reciprocal axes of the conventional cell."]}, "run_times": {"relaxation_and_ground_state": ["r²SCAN single point, 6 runs: from 8 s (12 atoms, 4×4×4 k-mesh, light settings) to 40 s (24 atoms, 32 k-points, spin-polarised, light settings) on 4 vCPUs (AMD EPYC), summing to 2.5 min.", "r²SCAN single point, 10 runs (spin-polarised): from 13 s (24 atoms, 32 k-points, light settings) to 44 s (24 atoms, 147 k-points) on 16 vCPUs (AMD EPYC), summing to 4.2 min.", "r²SCAN relaxation (12 atoms, 4×4×4 k-mesh, spin-polarised, 7 steps): 33 s on 16 vCPUs (AMD EPYC).", "r²SCAN single point with band energies, 3 runs (12 atoms, 294 k-points, spin-polarised): from 22 s (bands at 10 k-points) to 35 s (bands at 148 k-points) on 16 vCPUs (AMD EPYC), summing to 80 s.", "r²SCAN single point with band energies (12 atoms, 36 k-points, bands at 16 k-points, spin-polarised): 31 s on 4 vCPUs (AMD EPYC).", "r²SCAN+SOC single point with band energies, 2 runs (12 atoms, 36 k-points): 30 s (bands at 16 k-points) and 2.2 min (with a search for the band edges over many further k-points) on 16 vCPUs (AMD EPYC).", "Together these used 2.6 vCPU-hours."]}}